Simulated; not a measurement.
{"formula": "Ca3Er2PuN6", "space_group": "C2/m", "property": "band gap", "method": {"name": "HSE06, without phonons or spin–orbit coupling", "program": "our DFT code", "known_error": "We have no test on such magnets, and in our tests on four magnetic dioxides of actinides HSE06 missed the measured gap by 0.3 eV on average."}, "notes": ["The least direct gap is taken within one spin.", "Spin–orbit coupling, which is left out, splits the 5f bands of plutonium, and may change this gap markedly.", "HSE06's band edges were sought on its k-mesh, at points where the ground state's bands lie at or near their edges, and where its own levels pointed to a narrower gap. So a place that symmetry doesn't fix is usually taken from those bands, and is only rough.", "Real 4f levels can lie within the gap, and absorb light below it.", "HSE06 with spin–orbit coupling isn't set up here for magnets.", "Coordinates of k are in the reciprocal axes of the conventional cell.", "The remaining notes are on the crystal's structure and ground state.", "Er is calculated as trivalent, with its 4f electrons held in the core, so their moment and levels are left out. Its PAW file is pslibrary's, regenerated with an added f projector that was set by agreement with VASP.", "A partly filled 5f shell has several states in r²SCAN, and a calculation can end in one that is up to 0.1 eV per atom above the lowest, with another gap and another ranking of the magnetic orders.", "r²SCAN puts the filled 5f levels of plutonium too high and the empty ones too low, so the real gap may be much wider than r²SCAN's. Spin–orbit coupling, which is left out, splits the 5f bands of plutonium, and may change the band gap markedly.", "r²SCAN can choose the wrong magnetic order, or give one to a crystal that really has none."], "caution": "The crystal's structure or ground state is in some doubt; see the notes after the results.", "structure": {"cell": {"a": 5.909, "b": 10.296, "c": 5.992, "beta": 109.13}, "sites": [["Ca", "2a", 0, 0, 0], ["Ca", "4g", 0, 0.3315, 0], ["Er", "4h", 0, 0.1684, 0.5], ["Pu", "2d", 0, 0.5, 0.5], ["N", "4i", 0.2673, 0, 0.7115], ["N", "8j", 0.2315, 0.3427, 0.7225]], "relaxed_in": "r²SCAN", "starting_structure": "a calculated one from the Alexandria database"}, "values": {"band_gap_eV": 1.5, "gap_type": "indirect", "valence_top_at": "near k = (0.67, 0, −0.33)", "conduction_bottom_at": "zone-boundary point k = (0.5, 0.5, 0)", "least_direct_gap_eV": 1.76, "least_direct_gap_at": "near k = (0.67, 0, −0.33)"}, "ground_state": {"method": "r²SCAN", "program": "our DFT code", "energy_above_hull_meV_per_atom": 2, "band_gap_eV": 0.39, "magnetic_order_without_4f_moments": "ferromagnetic", "kind_of_order_is_decided_in_this_method": false}, "notes_on_the_results": {"notes": ["Both edges belong to the majority spin.", "The remaining notes are on the crystal's structure and ground state.", "The ground state's moments on plutonium are the spins alone, without the orbital moments that spin–orbit coupling brings. The real moments on plutonium, and their order, may be quite different, or they may vanish.", "The magnetic order is undecided, since the lowest states are too close to rank with confidence.", "The gap depends on the order: in r²SCAN and on the same k-points, another state, with opposed spins and no net moment, has a gap that is 0.10 eV wider.", "A further run in VASP shows that spin–orbit coupling may open, close or invert a gap in the ground state."]}, "run_times": {"this_property": ["Our DFT code, HSE06 single point with band energies (12 atoms, 36 k-points, bands at 8 k-points, spin-polarised): 6.1 min on 16 vCPUs (Intel Xeon).", "Our DFT code, PBEsol+U single point, 4 runs (12 atoms, 20 k-points, spin-polarised): 15 to 21 s each on 4 vCPUs (Intel Xeon), summing to 71 s.", "Our DFT code, PBEsol+U search for the lowest filling of the orbitals (12 atoms, 20 k-points, spin-polarised, light settings): 73 s on 4 vCPUs (Intel Xeon).", "Our DFT code, HSE06 single point (12 atoms, 36 k-points, spin-polarised): 1.7 min on 16 vCPUs (Intel Xeon).", "Together these used 2.2 vCPU-hours."]}}